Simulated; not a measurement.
{"formula": "Sc12In3Al", "space_group": "P4/mmm", "property": "orbital make-up of the electronic states", "method": {"name": "r²SCAN, with Löwdin's projections of the states", "program": "our DFT code", "known_error": "In our tests on 61 crystals, our DFT code and VASP agreed within 0.05 eV on a centre and 1 point on a share nine times in ten, but another choice of orbitals often changes a share by 10 to 60% of itself, and typically moves a centre by 0.1 eV, or by 0.3 for an early metal's d and 0.7 for a metal's p."}, "notes": ["Our DFT code projects the states on free atoms' orbitals, made orthogonal by Löwdin's method, and our own script averages over energy, so counts and shares are approximate.", "A shell's centre is the mean energy of the middle 80% of its filled states, over all its element's atoms, and its marks are the means around their 10% and 90% points. Its count includes its share of the bonds, so a formally empty shell has one too.", "Energies are from the Fermi level, and states are counted down to −17 eV. A shell may have gaps between its marks, so its centre is a mean and needn't be a level. Weight in a distant band can pull a mark far out, and the centre too.", "Densities of states are of both spins, and are converged to about 5%, except beside narrow peaks and in dips. Those at the Fermi level are averaged over about 0.1 eV, so beside a steep edge they take in its tail.", "The rest of the states lies in shells that aren't named, such as most elements' outer s, or in no orbital, as between the atoms. Most metals' empty p shells aren't projected on, so their neighbours' counts and shares take in part of that weight.", "The d shell of Sc is wide enough to take in part of the neighbours' states, so its weight in the filled states and at the Fermi level can be too high.", "These states are calculated without spin–orbit coupling, which would split In 5p.", "The remaining notes are on the crystal's structure and ground state.", "r²SCAN can give a metal moments that are too large, or that the real one lacks, and can choose the wrong order."], "structure": {"cell": {"a": 4.505, "c": 18.014}, "sites": [["Sc", "1a", 0, 0, 0], ["Sc", "1b", 0, 0, 0.5], ["Sc", "2g", 0, 0, 0.2516], ["Sc", "4i", 0, 0.5, 0.126], ["Sc", "4i", 0, 0.5, 0.3785], ["In", "1c", 0.5, 0.5, 0], ["In", "2h", 0.5, 0.5, 0.2518], ["Al", "1d", 0.5, 0.5, 0.5]], "relaxed_in": "r²SCAN", "starting_structure": "a calculated one from the Alexandria database"}, "values": {"filled_shells": {"Sc 3d": {"electrons_per_atom": 1.8, "centre_eV": -1.06, "lower_mark_eV": -3.2, "upper_mark_eV": -0.2}, "In 5s": {"electrons_per_atom": 1.2, "centre_eV": -5.9, "lower_mark_eV": -6.8, "upper_mark_eV": -3.6}, "In 5p": {"electrons_per_atom": 2.9, "centre_eV": -1.92, "lower_mark_eV": -3.6, "upper_mark_eV": -0.8}, "Al 3p": {"electrons_per_atom": 2.8, "centre_eV": -1.82, "lower_mark_eV": -3.5, "upper_mark_eV": -0.8}}, "states_at_the_fermi_level_per_eV_per_atom": 0.63, "mean_states_per_eV_per_atom_in_ranges_from_the_fermi_level": {"−1.5 to 0 eV": 1.01, "−0.3 to 0 eV": 0.97, "0 to 0.3 eV": 0.73, "0 to 1.5 eV": 1.11}, "shares_at_the_fermi_level_percent": {"Sc 3d": 83, "In 5p": 5, "Al 3p": 2, "the rest": 10}, "states_at_the_fermi_level_per_eV_per_atom_of_its_element": {"Sc 3d": 0.7, "In 5s": 0.003, "In 5p": 0.16, "Al 3p": 0.17}}, "ground_state": {"method": "r²SCAN", "program": "our DFT code", "energy_above_hull_meV_per_atom": 23, "magnetic_order": "ferromagnetic"}, "notes_on_the_results": {"notes": ["Within 1.5 eV of the Fermi level the density of states, per eV and atom and averaged over about 0.1 eV, is highest (1.90) at +0.90 eV. It stays above half of that from +0.48 to +1.23 eV. Within 1.5 eV of the Fermi level it is lowest (0.58) at the lower end of that range."]}, "run_times": {"this_property": ["Our DFT code, r²SCAN single point with density of states (16 atoms, 192 k-points, 900-point k-mesh for the density of states, spin-polarised): 70 s on 16 vCPUs (AMD EPYC)."]}}